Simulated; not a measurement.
{"material": "amorphous Ta₃₆Ti₂₈Si₂₃Nb₁₃ oxide", "family": "optical oxide films and glasses", "design": {"base": "Ta", "second": "Ti", "second_percent": 28, "third": "Nb", "third_percent": 13, "fourth": "Si", "fourth_percent": 23}, "nominal_atomic_percent": {"Nb": 4.01, "O": 69.18, "Si": 7.09, "Ta": 11.09, "Ti": 8.63}, "method": "One cell of this glass, which learned potentials quenched from the melt and DFT then relaxed. One cell's values scatter about the glass's. Springs kept the hot anions from pairing. So fast a quench leaves more disorder than a real glass has, and the composition may really crystallise or unmix. VASP then calculated the cells in r²SCAN+rVV10 at one k-point, without spin. A cell counts as relaxed if no force is over 0.15 eV/Å. A learned potential proposes how the ions follow a strain or a field, and directions in which it slides are pinned. That can leave one cell's modulus a fifth too high. The moduli are Voigt's averages, an upper bound. Neighbours are counted within 1.32 times the cation's usual distance to its three nearest anions, and their means are over the cations. The mean bond length averages each kind of bond's median. The formation energy is from the elements' crystals and molecules, whose runs had their own cutoff and k-meshes, with no correction. The electrons' responses are plain r²SCAN's. The spectrum is of independent electrons on a finer mesh, with the empty bands raised by HSE06's shift. Tauc's line is fitted where α is 30,000 to 200,000 per cm, and no gap is given where it ends well below the cells' lowest transitions. The index is at 633 nm, from ε∞ in a finite field, with that spectrum's dispersion.", "check_against_measurements": {"summary": "Against measurements on dense films and bulk glasses of oxides and oxynitrides, this method's mean error, and its root-mean-square error in a change, were: density 1% low and 5% (45 cases); Young's modulus 18% low and 21% (29 cases); index 1% high and 3% (34 cases); dielectric constant κ 3% low and 37% (76 cases); Tauc gap 13% low and 23% (31 cases, and 1 with no value). Over amorphous materials of all sorts, they were 1% high and 2% for 50 bond lengths, and 1% high and 13% for 53 coordination numbers. No formation energy or thermal conductivity was compared.", "properties": {"density": {"bar": "met", "least_change_taken_as_resolved": "12%"}, "Young's modulus": {"bar": "missed, with an error in a change of 21% (23% among films), against a bar of 11% and 64% for predicting no change", "least_change_taken_as_resolved": "26%"}, "refractive index": {"bar": "missed, with an error in a change of 4.1% among films, against a bar of 3.5% and 19% for predicting no change", "least_change_taken_as_resolved": "7%"}, "dielectric constant κ": {"bar": "missed, with an error in a change of 37% (45% among films), against a bar of 15% and 90% for predicting no change", "least_change_taken_as_resolved": "57%"}, "Tauc gap": {"bar": "missed, with an error in a change of 23%, against a bar of 9% and 39% for predicting no change", "least_change_taken_as_resolved": "26%"}, "mean bond length": {"bar": "missed, with an error in a change of 2.7% among films, against a bar of 2% and 22% for predicting no change", "least_change_taken_as_resolved": "4%"}, "mean coordination number": {"bar": "missed, with an error in a change of 13% (15% among films), against a bar of 10% and 69% for predicting no change", "least_change_taken_as_resolved": "17%"}}}, "atoms_in_the_cell": {"Nb": 4, "O": 70, "Si": 7, "Ta": 12, "Ti": 8}, "density_g_per_cm3": 4.696, "youngs_modulus_gpa": 64.981, "mean_coordination": 4.968, "mean_bond_length_angstrom": 1.856, "formation_energy_ev_per_atom": -3.031, "bulk_modulus_gpa": 41.554, "shear_modulus_gpa": 26.215, "failures": [], "structure_from_the_learned_potential": {"cubic_cell_side_angstrom": 11.504, "positions_angstrom": {"Nb": [[0.502, 4.412, 5.314], [1.233, 7.28, 4.654], [8.354, 7.454, 10.017], [7.801, 9.852, 7.238]], "O": [[1.034, 9.637, 11.096], [8.056, 4.319, 5.054], [10.936, 0.44, 11.215], [4.204, 5.729, 2.964], [6.044, 9.788, 0.409], [0.616, 10.669, 6.636], [9.332, 9.018, 1.84], [10.188, 8.252, 10.397], [9.976, 3.139, 10.583], [5.738, 1.434, 1.284], [0.026, 6.514, 0.294], [9.198, 11.067, 6.942], [3.644, 8.96, 10.996], [10.9, 1.238, 5.565], [10.999, 6.283, 5.595], [6.714, 6.427, 9.682], [9.234, 3.925, 8.406], [6.916, 10.691, 8.562], [7.76, 1.377, 9.614], [6.56, 8.9, 6.153], [8.966, 1.702, 3.465], [8.488, 1.783, 0.705], [11.19, 7.628, 8.055], [2.348, 5.368, 0.781], [8.914, 6.58, 3.512], [6.281, 1.618, 3.949], [6.463, 0.13, 6.318], [11.07, 10.313, 8.835], [0.975, 2.452, 10.263], [3.443, 3.545, 7.41], [5.229, 10.234, 4.318], [3.948, 10.618, 1.547], [3.75, 0.93, 3.553], [1.717, 7.353, 9.961], [7.565, 3.738, 2.457], [7.755, 8.033, 0.08], [9.943, 10.477, 3.964], [7.393, 4.078, 10.404], [1.925, 5.676, 5.47], [5.246, 7.628, 4.314], [6.052, 4.393, 7.211], [1.729, 2.944, 5.141], [0.71, 3.313, 1.311], [8.435, 8.431, 8.352], [7.824, 2.299, 7.004], [5.438, 5.255, 0.284], [3.733, 3.039, 1.698], [10.025, 4.794, 1.74], [10.298, 1.448, 8.715], [2.433, 0.977, 0.589], [8.582, 5.998, 7.152], [7.66, 11.303, 2.138], [2.277, 9.525, 8.755], [0.011, 3.943, 7.023], [4.586, 8.028, 1.749], [0.099, 0.946, 2.338], [9.289, 8.512, 5.718], [8.852, 10.674, 11.032], [1.075, 1.761, 7.711], [10.506, 3.93, 4.216], [11.295, 8.134, 3.715], [9.362, 5.807, 10.238], [3.767, 1.005, 6.149], [2.695, 7.82, 3.566], [7.457, 8.936, 3.645], [0.813, 5.649, 3.238], [1.501, 8.318, 6.142], [5.386, 2.069, 8.316], [4.882, 4.409, 9.488], [0.219, 4.93, 9.436]], "Si": [[4.175, 7.355, 3.159], [8.946, 4.243, 9.976], [4.902, 3.601, 8.085], [2.217, 8.876, 10.254], [4.548, 9.338, 0.78], [6.167, 8.917, 4.593], [6.1, 5.077, 10.319]], "Ta": [[7.892, 4.195, 6.861], [10.462, 0.714, 3.818], [11.382, 3.054, 8.826], [3.957, 4.806, 1.368], [9.428, 8.521, 3.687], [3.978, 1.004, 1.765], [7.379, 1.804, 2.29], [5.192, 0.494, 4.973], [0.73, 1.631, 0.5], [8.982, 4.716, 3.328], [0.389, 5.172, 1.513], [7.888, 9.913, 0.95]], "Ti": [[6.882, 1.11, 8.018], [10.883, 0.363, 7.224], [2.488, 2.207, 6.61], [0.866, 9.21, 7.658], [9.161, 1.251, 10.655], [0.042, 6.642, 9.955], [10.833, 10.029, 10.549], [9.916, 7.144, 6.759]]}}, "structure_relaxed_by_dft": {"cubic_cell_side_angstrom": 11.447, "positions_angstrom": {"Nb": [[0.53, 4.337, 5.266], [1.339, 7.214, 4.731], [8.288, 7.455, 10.027], [7.701, 9.829, 7.201]], "O": [[1.042, 9.599, 11.116], [8.032, 4.335, 5.013], [10.844, 0.448, 11.198], [4.19, 5.61, 3.011], [6.052, 9.672, 0.552], [0.506, 10.513, 6.575], [9.556, 9.041, 1.799], [10.132, 8.213, 10.362], [9.906, 3.131, 10.518], [5.674, 1.386, 1.265], [0.033, 6.535, 0.291], [9.098, 11.035, 7.001], [3.673, 8.918, 10.885], [10.805, 1.249, 5.599], [11.001, 6.223, 5.596], [6.643, 6.451, 9.705], [9.226, 3.902, 8.305], [6.7, 10.624, 8.485], [7.675, 1.311, 9.538], [6.696, 8.889, 5.894], [8.878, 1.825, 3.467], [8.388, 1.842, 0.67], [11.068, 7.595, 8.036], [2.355, 5.368, 0.774], [8.954, 6.585, 3.48], [6.176, 1.692, 3.927], [6.435, 0.12, 6.231], [11.023, 10.276, 8.883], [0.978, 2.427, 10.23], [3.344, 3.535, 7.359], [5.305, 10.213, 4.128], [3.893, 10.486, 1.556], [3.65, 0.871, 3.54], [1.674, 7.391, 9.829], [7.476, 3.804, 2.411], [7.794, 7.947, 0.217], [9.839, 10.482, 3.981], [7.322, 4.046, 10.221], [1.994, 5.568, 5.447], [5.428, 7.561, 4.126], [5.963, 4.391, 7.129], [1.718, 2.843, 5.062], [0.726, 3.326, 1.305], [8.311, 8.439, 8.358], [7.725, 2.298, 6.974], [5.436, 5.146, 0.308], [3.656, 2.969, 1.692], [9.994, 4.765, 1.696], [10.213, 1.424, 8.725], [2.377, 0.897, 0.573], [8.487, 6.004, 7.14], [7.694, 11.343, 2.177], [2.247, 9.613, 8.739], [0.094, 3.858, 6.988], [4.472, 7.853, 1.661], [0.076, 0.991, 2.382], [9.3, 8.468, 5.646], [8.764, 10.612, 11.092], [1.033, 1.641, 7.692], [10.472, 3.896, 4.179], [11.39, 8.147, 3.747], [9.293, 5.794, 10.142], [3.739, 0.977, 6.135], [2.821, 7.781, 3.7], [7.505, 8.941, 3.288], [0.835, 5.645, 3.242], [1.571, 8.196, 6.249], [5.293, 2.088, 8.289], [4.795, 4.455, 9.411], [0.21, 4.907, 9.392]], "Si": [[4.221, 7.24, 3.135], [8.894, 4.225, 9.872], [4.813, 3.618, 8.021], [2.212, 8.89, 10.205], [4.524, 9.224, 0.779], [6.272, 8.913, 4.345], [6.038, 5.06, 10.255]], "Ta": [[7.819, 4.189, 6.814], [10.351, 0.784, 3.842], [11.329, 3.023, 8.807], [3.94, 4.733, 1.381], [9.556, 8.499, 3.641], [3.913, 0.934, 1.749], [7.3, 1.854, 2.255], [5.141, 0.489, 4.901], [0.698, 1.621, 0.538], [8.942, 4.71, 3.275], [0.422, 5.188, 1.501], [7.884, 9.81, 1.154]], "Ti": [[6.764, 1.097, 7.96], [10.83, 0.342, 7.246], [2.436, 2.15, 6.579], [0.83, 9.155, 7.694], [9.063, 1.194, 10.599], [0.014, 6.625, 9.89], [10.764, 9.969, 10.605], [9.856, 7.09, 6.704]]}}, "run_times": ["melt and quench on the learned potential PET-MAD-S 1.6 (with VASP's single points, to correct its pressure), 6 runs (97 to 104 atoms): 8,253 to 11,257 s each on 4 vCPUs (AMD EPYC).", "r²SCAN+rVV10 relaxation in VASP, 6 runs (97 to 104 atoms): 413 to 1,963 s each on 16 vCPUs (AMD EPYC, Intel Xeon).", "r²SCAN response to a field in VASP, 4 runs (97 to 104 atoms): 1,319 to 2,262 s each on 16 vCPUs (AMD EPYC, Intel Xeon).", "r²SCAN+rVV10 force constants in VASP, 4 runs (97 to 104 atoms): 699 to 1,674 s each on 16 vCPUs (AMD EPYC, Intel Xeon).", "r²SCAN+rVV10 elastic constants in VASP, with no result: 1,406 s on 16 vCPUs (AMD EPYC).", "HSE06 levels in VASP, 4 runs (97 to 104 atoms): 255 to 430 s each on 16 vCPUs (AMD EPYC).", "r²SCAN optical spectrum in VASP, 4 runs (97 to 104 atoms): 491 to 921 s each on 16 vCPUs (AMD EPYC, Intel Xeon).", "r²SCAN+rVV10 elastic constants in VASP, 5 runs (97 to 101 atoms): 1,090 to 1,657 s each on 16 vCPUs (AMD EPYC, Intel Xeon).", "r²SCAN response to a field in VASP (again, by damped steps, as the Born charges had missed their sum rule) (101 atoms): 5,255 s on 16 vCPUs (AMD EPYC)."]}